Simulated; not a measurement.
{"formula": "InAl2As3", "space_group": "Cc", "property": "orbital make-up of the electronic states", "method": {"name": "r²SCAN+rVV10, with Löwdin's projections of the states", "program": "our DFT code", "known_error": "In our tests on 61 crystals, our DFT code and VASP agreed within 0.05 eV on a centre and 1 point on a share nine times in ten, but another choice of orbitals often changes a share by 10 to 60% of itself, and typically moves a centre by 0.1 eV, or by 0.3 for an early metal's d and 0.7 for a metal's p."}, "notes": ["Our DFT code projects the states on free atoms' orbitals, made orthogonal by Löwdin's method, and our own script averages over energy, so counts and shares are approximate.", "A shell's centre is the mean energy of the middle 80% of its filled states, over all its element's atoms, and its marks are the means around their 10% and 90% points. Its count includes its share of the bonds, so a formally empty shell has one too.", "Energies are from the valence-band top, and states are counted down to −17 eV. A shell may have gaps between its marks, so its centre is a mean and needn't be a level. Weight in a distant band can pull a mark far out, and the centre too.", "The shares of the highest filled and the lowest empty state are means over any states that are degenerate with them. Those within 0.3 eV can differ, since a flatter band nearby can outweigh that state.", "The rest of the states lies in shells that aren't named, such as most elements' outer s, or in no orbital, as between the atoms.", "These states are calculated without spin–orbit coupling, which would split In 5p.", "The remaining notes are on the crystal's structure and ground state.", "The gap in r²SCAN+rVV10 is typically 20 to 30% too narrow, by our tests."], "structure": {"cell": {"a": 7.094, "b": 12.305, "c": 7.089, "beta": 109.35}, "sites": [["In", "4a", 0, 0.0863, 0], ["Al", "4a", 0.0007, 0.2534, 0.5007], ["Al", "4a", 0.0005, 0.4172, 1.0001], ["As", "4a", 0.1076, 0.4178, 0.3676], ["As", "4a", 0.1329, 0.2605, 0.8694], ["As", "4a", 0.1367, 0.0926, 0.3902]], "relaxed_in": "r²SCAN+rVV10", "starting_structure": "a calculated one from the Alexandria database"}, "values": {"filled_shells": {"In 5s": {"electrons_per_atom": 1.0, "centre_eV": -5.63, "lower_mark_eV": -11.0, "upper_mark_eV": -3.0}, "In 5p": {"electrons_per_atom": 1.7, "centre_eV": null, "lower_mark_eV": null, "upper_mark_eV": -0.9}, "Al 3p": {"electrons_per_atom": 1.7, "centre_eV": null, "lower_mark_eV": null, "upper_mark_eV": -1.3}, "As 4s": {"electrons_per_atom": 1.4, "centre_eV": -10.69, "lower_mark_eV": -11.6, "upper_mark_eV": -7.3}, "As 4p": {"electrons_per_atom": 3.9, "centre_eV": -2.54, "lower_mark_eV": -5.3, "upper_mark_eV": -0.8}}, "shares_within_0.3_eV_of_the_valence_band_top_percent": {"As 4p": 86, "In 5p": 6, "Al 3p": 5, "the rest": 2}, "shares_within_0.3_eV_of_the_conduction_band_bottom_percent": {"Al 3p": 39, "As 4s": 19, "In 5p": 19, "As 4p": 5, "In 5s": 4, "the rest": 14}, "shares_of_the_highest_filled_state_percent": {"As 4p": 89, "In 5p": 5, "Al 3p": 3, "the rest": 3}, "shares_of_the_lowest_empty_state_percent": {"As 4s": 37, "In 5s": 24, "As 4p": 4, "the rest": 35}}, "ground_state": {"method": "r²SCAN+rVV10", "program": "our DFT code", "energy_above_hull_meV_per_atom": 3, "magnetic_order": "none"}, "notes_on_the_results": {"notes": ["Part of In 5p lies far down, among the s bands, which pull its lower mark down to −10.8 eV, and can pull its centre too, which comes out at −3.85 eV, so neither is given as a value.", "Part of Al 3p lies far down, among the s bands, which pull its lower mark down to −10.9 eV, and can pull its centre too, which comes out at −4.46 eV, so neither is given as a value."]}, "run_times": {"this_property": ["Our DFT code, r²SCAN+rVV10 single point with density of states (12 atoms, 100 k-points, 900-point k-mesh for the density of states): 39 s on 16 vCPUs (AMD EPYC)."]}}